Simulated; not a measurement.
{"formula": "WOCl4", "space_group": "I4mm", "property": "the optical frequencies, with the atoms that move in each", "method": {"name": "lattice dynamics at Γ, starting from the crystal as relaxed in revPBE", "program": "our DFT code", "run_in": "revPBE", "as_run": ["Our DFT code calculated the vibrations at Γ by perturbation theory in revPBE, for the relaxed crystal."], "in_general": "The harmonic frequencies at the zone centre of the primitive cell are calculated in the ground state's own method and magnetic order, for a metal or an insulator. They leave out the longitudinal shift, anharmonicity and the rest of the zone, so they can't show that a crystal is stable. Against 15 or more crystals' measurements, r²SCAN's and HSE06's highest frequency was typically 2 or 3% off, more if soft. Our DFT code gives the force constants, or VASP the forces on displaced atoms, from which our own scripts take them. The scripts impose the crystal's symmetry and the acoustic sum rule, and find the modes."}, "notes": ["Our DFT code calculated the vibrations at Γ by perturbation theory in revPBE, for the relaxed crystal."], "caution": "Some of these results are doubtful; see the notes after them.", "structure": {"cell": {"a": 10.288, "c": 5.847}, "sites": [["W", "2a", 0, 0, 0], ["O", "2a", 0, 0, 0.2894], ["Cl", "8d", 0.2181, 0, 0.9071]], "relaxed_in": "revPBE", "starting_structure": "a measured one from the Crystallography Open Database"}, "values": {"lowest_optical_vibration_at_Γ_in_cm⁻¹": 5, "highest_vibration_at_Γ_without_the_longitudinal_shift_in_cm⁻¹": 1005}, "notes_on_the_results": {"notes": ["Optical vibrations at Γ in cm⁻¹, each with the element that has the largest share of its kinetic energy: 5 (100% Cl), 22 (×2, 87% Cl), 44 (100% Cl), 150 (×2, 82% Cl), 155 (63% Cl), 217 (100% Cl), 255 (×2, 80% O), 305 (100% Cl), 361 (×2, 75% Cl), 382 (96% Cl), 1005 (92% O). In a polar crystal these are the transverse frequencies.", "The lowest frequency is too near zero to tell whether the crystal would distort, since for such a vibration a real one under 20 cm⁻¹ can't be told from an imaginary one.", "Each element's frequency in cm⁻¹, if one of its atoms moved in every primitive cell, all in step, with the other atoms held, as a root mean square over sites and directions: W 240, O 588 and Cl 214. The root mean square of all the frequencies at Γ, with the three acoustic ones as zero, is 313 cm⁻¹."], "on_the_method": {"caveats": ["The lowest frequency is too near zero to tell whether the crystal would distort, since for such a vibration a real one under 20 cm⁻¹ can't be told from an imaginary one.", "Its layers, chains or molecules are all but unbound in this functional, so its volume probably depends on where the relaxation stopped."]}}, "run_times": {"this_calculation": ["Our DFT code, revPBE DFPT Γ-point phonons with their ground state (6 atoms, 45 k-points): 25 s on 4 vCPUs (AMD EPYC)."]}}